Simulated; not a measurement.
{"formula": "Ba3InS4Cl", "space_group": "I4/mcm", "property": "band gap under pressure", "method": {"name": "r²SCAN+rVV10, from cells of slightly less and more volume with the shape and atoms relaxed, at 0 K", "program": "dft", "known_error": "In our tests of r²SCAN on nine mostly stiff crystals without moments, the gap's dE/d ln V was on average 1.0 eV from the measured one and its dE/dP 7 meV per GPa, though a soft crystal's error per GPa can be many times that."}, "notes": ["The remaining notes are on the crystal's structure and ground state.", "The gap in r²SCAN+rVV10 is typically 20 to 30% too narrow, by our tests."], "caution": "Some of these results are doubtful; see the notes after them.", "values": {"gap_slope_with_pressure_meV_per_GPa": -16.8, "gap_slope_with_log_volume_eV": 0.73, "least_direct_gap_slope_with_log_volume_eV": -0.86, "hydrostatic_bulk_modulus_GPa": 43.4}, "structure": {"cell": {"a": 8.335, "c": 14.435}, "sites": [["Ba", "4a", 0, 0, 0.25], ["Ba", "8h", 0.1533, 0.6533, 0], ["In", "4b", 0, 0.5, 0.25], ["S", "16l", 0.1597, 0.6597, 0.3574], ["Cl", "4c", 0, 0, 0]], "relaxed_in": "r²SCAN+rVV10", "starting_structure": "a measured one from the Crystallography Open Database"}, "ground_state": {"method": "r²SCAN+rVV10", "program": "dft", "energy_above_hull_meV_per_atom": 0, "band_gap_eV": 3.26, "magnetic_order": "none"}, "notes_on_the_results": {"notes": ["With 2% less and more volume (steps of 0.02 in ln V), and the shape and atoms relaxed, the pressure changes by +0.91 and −0.83 GPa, which is a bulk modulus of 43.4 GPa. Each 1% of volume changes a by 0.38% and c by 0.23%.", "The r²SCAN+rVV10 gap changes by −15 meV when squeezed and by +14 meV when stretched, so dE/d ln V is 0.73 eV and dE/dP is −16.8 meV per GPa.", "The least direct gap changes by +17 meV when squeezed and by −17 meV when stretched, so its dE/d ln V is −0.86 eV and its dE/dP is 19.8 meV per GPa.", "A slope of under 1 eV in the volume is within the method's error, so even its sign is unsure."]}, "run_times": {"this_property": ["r²SCAN+rVV10 relaxation in a fixed cell, 5 runs (18 atoms, 75 k-points): from 8 s (1 step) to 18 s (4 steps) on 16 vCPUs (AMD EPYC), summing to 62 s.", "r²SCAN+rVV10 single point with band energies, 3 runs (18 atoms, bands at 21 k-points): from 7 s (16 k-points) to 12 s (3×3×3 k-mesh) on 16 vCPUs (AMD EPYC), summing to 28 s.", "Together these used 24 vCPU-minutes."]}}